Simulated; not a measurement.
{"formula": "SmPO4", "space_group": "P2_1/c", "property": "the electronic and static permittivities, Born charges and optical vibrations at Γ", "method": {"name": "the dielectric response, starting from the crystal as relaxed in r²SCAN+D4", "program": "our DFT code", "run_in": "r²SCAN+D4", "as_run": ["Our DFT code calculated the response to a field by perturbation theory in r²SCAN, and the vibrations at Γ from displacements in r²SCAN+D4, for the relaxed crystal."], "by_quantity": ["birefringence: r²SCAN, of the electrons alone, at long wavelengths; in size", "electronic permittivity: r²SCAN", "refractive index: r²SCAN, of the electrons alone, at long wavelengths"], "in_general": "Perturbation theory gives the electronic permittivity and, except in most magnets, the Born charges. Where it can't take the ground state's functional, another stands in. Harmonic vibrations give the ions' part. Against measurements, r²SCAN's electronic permittivity was typically 5% off (HSE06's 2%), at worst 31% high or 66% low, and the top frequency 3%. Across 120 crystals, r²SCAN's static permittivity was typically 4% off below 20, and 21% above. Our DFT code gives the electrons' response and force constants. A repeat uses VASP. Our own scripts take slopes where runs give only forces or Berry phases, impose symmetry and sum rules, find the modes, and apply Gonze and Lee's formulas.", "caveats": ["Our PAW files hold the 4f electrons of Sm in the core, as those of a trivalent ion, so its 4f moments and levels are left out unless a method treats that shell by name."]}, "notes": ["Our DFT code calculated the response to a field by perturbation theory in r²SCAN, and the vibrations at Γ from displacements in r²SCAN+D4, for the relaxed crystal."], "values": {"electronic_permittivity": "3.32 (in r²SCAN)", "static_permittivity": 10.8, "refractive_index": "1.821 (in r²SCAN)", "birefringence": "0.066 (in r²SCAN)", "lowest_optical_vibration_at_Γ_in_cm⁻¹": 87, "highest_vibration_at_Γ_without_the_longitudinal_shift_in_cm⁻¹": 1109, "highest_vibration_at_Γ_with_the_longitudinal_shift_in_cm⁻¹": 1187}, "structure": {"cell": {"a": 6.334, "b": 6.878, "c": 8.03, "beta": 126.17}, "sites": [["Sm", "4e", 0.1831, 0.1561, 0.2816], ["P", "4e", 0.311, 0.6618, 0.1977], ["O", "4e", 0.1183, 0.665, 0.6173], ["O", "4e", 0.1887, 0.5033, 0.2506], ["O", "4e", 0.3393, 0.6032, 0.0269], ["O", "4e", 0.4082, 0.2112, 0.1217]], "relaxed_in": "r²SCAN+D4", "starting_structure": "a measured one from the Crystallography Open Database"}, "notes_on_the_results": {"notes": ["Electronic permittivity ε∞, with the ions held: 3.23 along b, and from 3.24 to 3.48 in the plane of a and c, with a mean of 3.32. Well below the gap and above the vibrations, the mean gives a refractive index of 1.821, and the birefringence is 0.066.", "Born charges in e, as means over directions: Sm +4.07, P +3.60 (principal values +3.28, +3.39 and +4.12), O1 −1.94 (principal values −2.56, −1.76 and −1.50), O2 −1.93 (principal values −2.80, −1.90 and −1.08), O3 −1.92 (principal values −2.69, −1.83 and −1.24), O4 −1.88 (principal values −2.65, −1.94 and −1.06).", "Static permittivity, with the ions free and the cell held: 9.57 along b, and from 10.1 to 12.8 in the plane of a and c, with a mean of 10.8. Of the 7.50 that the ions add to the mean, 1.20 comes from the vibration at 210 cm⁻¹ (kinetic energy 61% O and 33% Sm), 1.16 from that at 190 cm⁻¹ (63% O and 28% Sm) and 1.08 from that at 169 cm⁻¹ (67% O and 24% Sm). The lowest vibration that adds 0.1 or more is at 94 cm⁻¹ (84% Sm and 12% O), and adds 0.12. The polar vibrations' mean frequency, weighted by what each adds and taken over inverse squares, is 186 cm⁻¹.", "Optical vibrations at Γ, without the longitudinal shift, run from 87 to 1109 cm⁻¹, and number 69. The lowest one's kinetic energy is 74% Sm and 22% O, and the highest one's 59% O and 41% P. With the field that a long polar wave brings, the highest frequency in any direction is 1187 cm⁻¹."]}, "run_times": {"this_calculation": ["Our DFT code, r²SCAN+D4 finite-difference Γ-point phonons with their ground state (24 atoms, 36 k-points): 6.5 min on 16 vCPUs (Intel Xeon).", "Our DFT code, r²SCAN DFPT permittivity and Born charges with their ground state (24 atoms, 36 k-points): 1.7 min on 16 vCPUs (Intel Xeon).", "Together these used 2.2 vCPU-hours."]}}